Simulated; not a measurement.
{"formula": "MgNiSn", "space_group": "F-43m", "property": "relaxed structure and formation energy", "method": {"name": "r²SCAN", "program": "dft", "known_error": "On alloys and other crystals with few anions or none in our tests, it missed measured formation enthalpies by 0.05 eV per atom and volumes by 1.5% on average. Its competing phases and elements may have used any of our builds. Put on one zero, their energies agreed within 0.13 meV per atom in nine of ten, but about one magnetic run in fifty ended in another state."}, "notes": ["A learned potential took the relaxation's first steps, and DFT finished it. No distortion of lower symmetry was looked for, except any that an order of spins or orbitals brings, so the crystal may be unstable against one.", "The values with spin–orbit coupling rest on a further run, with no atom moved. All the others leave it out.", "The hull is built from a list of measured and predicted phases of these elements, in the same method. Most of those were relaxed by a learned potential and then loosely by DFT, which in a few left the potential's cell as it was.", "In our tests the cohesive energies of 22 transition metals missed by 0.4 eV per atom on average, and a compound carries its elements' errors in proportion.", "The states at the Fermi level are averaged over about 0.1 eV.", "The formation energy is relative to hcp Mg, ferromagnetic fcc Ni and grey Sn.", "r²SCAN puts grey tin, the reference for Sn, about 0.1 eV per atom too far below white tin, the metal (against the real difference in Mehl et al., arXiv:2010.07168). So a metal's formation energy can be about 0.1 eV too high for each Sn atom, as our fit to measured intermetallics also finds, with a wide scatter. That changes its energy above the hull only where elemental Sn is a competing phase."], "structure": {"cell": {"a": 6.065}, "sites": [["Mg", "4a", 0, 0, 0], ["Ni", "4c", 0.25, 0.25, 0.25], ["Sn", "4b", 0.5, 0.5, 0.5]], "relaxed_in": "r²SCAN", "before_relaxation": {"source": "a calculated one from the Open Quantum Materials Database", "space_group": "F-43m", "cell": {"a": 6.114}, "sites": [["Mg", "4a", 0, 0, 0], ["Ni", "4c", 0.25, 0.25, 0.25], ["Sn", "4b", 0.5, 0.5, 0.5]]}}, "values": {"formation_energy_eV_per_atom": -0.248, "energy_above_hull_meV_per_atom": 26, "cohesive_energy_eV_per_atom": 3.46, "band_gap_eV": 0.0, "states_at_fermi_level_per_eV_per_atom": 0.5, "unenhanced_sommerfeld_coefficient_mJ_per_K2_per_mol_of_atoms": 1.18, "density_g_per_cm3": 6.01, "volume_Å3_per_atom": 18.59, "magnetic_order": "none", "formation_energy_with_spin_orbit_eV_per_atom": -0.247, "band_gap_with_spin_orbit_eV": 0.0, "states_at_fermi_level_with_spin_orbit_per_eV_per_atom": 0.5, "dimensions_of_bonding": 3, "is_polar": false, "nearest_neighbours_Å": {"Mg–Ni": 2.63, "Ni–Sn": 2.63}, "neighbours": {"Mg": "4 Ni at 2.63 Å and 6 Sn at 3.03 Å", "Ni": "4 Sn at 2.63 Å and 4 Mg at 2.63 Å", "Sn": "4 Ni at 2.63 Å and 6 Mg at 3.03 Å"}, "lowest_mixture_of_other_formulas": [{"formula": "Mg2Ni3Sn2", "space_group": "R3m", "share_of_atoms": 0.5, "formation_energy_eV_per_atom": -0.277, "structure_is_from": "OQMD"}, {"formula": "Mg4Ni5Sn6", "space_group": "R3m", "share_of_atoms": 0.357, "formation_energy_eV_per_atom": -0.243, "structure_is_by_analogy": true}, {"formula": "Mg2Sn", "space_group": "Fm-3m", "share_of_atoms": 0.143, "formation_energy_eV_per_atom": -0.26, "structure_is_from": "the Materials Project"}], "energy_above_that_mixture_meV_per_atom": 15}, "notes_on_the_results": {"notes": ["The crystal lies 26 meV per atom above another structure of this formula, one from Alexandria in space group Pnma. That structure has a formation energy of −0.274 eV per atom and 18.5 Å³ per atom, and is listed with 12 atoms in its primitive cell. On its own mesh of k-points, that structure's gap is zero in r²SCAN.", "No lower state came from starting with parallel or opposed spins."]}, "run_times": {"relaxation_and_ground_state": ["The learned potential PET-OMat, first guess at the structure, which DFT may not use (3 atoms): 6 s on 4 vCPUs (Intel Xeon).", "r²SCAN single point, 7 runs: from 4 s (3 atoms, 8×8×8 k-mesh, spin-polarised, light settings) to 11 s (6 atoms, 256 k-points, spin-polarised, light settings) on 4 vCPUs, summing to 49 s.", "r²SCAN relaxation, 2 runs (3 atoms): 10 s (9×9×9 k-mesh, 5 steps) and 18 s (16×16×16 k-mesh, 4 steps) on 4 vCPUs (Intel Xeon).", "r²SCAN single point with band energies (3 atoms, 9×9×9 k-mesh, bands at 132 k-points): 6 s on 4 vCPUs (AMD EPYC).", "r²SCAN single point with density of states (3 atoms, 14×14×14 k-mesh): 8 s on 4 vCPUs (AMD EPYC).", "r²SCAN+SOC single point with density of states (3 atoms, 14×14×14 k-mesh): 7 s on 16 vCPUs (AMD EPYC).", "Together these used 8.3 vCPU-minutes."]}}